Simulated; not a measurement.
{"formula": "Ir4ZnAl3", "space_group": "Pmmm", "property": "orbital make-up of the electronic states", "method": {"name": "r²SCAN, with Löwdin's projections of the states", "program": "our DFT code", "known_error": "In our tests on 61 crystals, our DFT code and VASP agreed within 0.05 eV on a centre and 1 point on a share nine times in ten, but another choice of orbitals often changes a share by 10 to 60% of itself, and typically moves a centre by 0.1 eV, or by 0.3 for an early metal's d and 0.7 for a metal's p."}, "notes": ["Our DFT code projects the states on free atoms' orbitals, made orthogonal by Löwdin's method, and our own script averages over energy, so counts and shares are approximate.", "A shell's centre is the mean energy of the middle 80% of its filled states, over all its element's atoms, and its marks are the means around their 10% and 90% points. Its count includes its share of the bonds, so a formally empty shell has one too.", "In our tests against measurement (in arXiv:1505.05245 and arXiv:2007.11150), r²SCAN put the d states of Zn and Cd 1.6 to 3.2 eV too high.", "Energies are from the Fermi level, and states are counted down to −12 eV, or −17 for Zn 3d and Al 3p. A shell may have gaps between its marks, so its centre is a mean and needn't be a level. Weight in a distant band can pull a mark far out, and the centre too.", "Densities of states are of both spins, and are converged to about 5%, except beside narrow peaks and in dips. Those at the Fermi level are averaged over about 0.1 eV, so beside a steep edge they take in its tail.", "The rest of the states lies in shells that aren't named, such as most elements' outer s, or in no orbital, as between the atoms. Most metals' empty p shells aren't projected on, so their neighbours' counts and shares take in part of that weight.", "These states are calculated without spin–orbit coupling, which would split Ir 5d."], "values": {"filled_shells": {"Ir 5d": {"electrons_per_atom": 8.3, "centre_eV": -3.36, "lower_mark_eV": -6.3, "upper_mark_eV": -1.4}, "Zn 3d": {"electrons_per_atom": 10.0, "centre_eV": -7.3, "lower_mark_eV": -7.8, "upper_mark_eV": -5.8}, "Al 3p": {"electrons_per_atom": 2.2, "centre_eV": -5.07, "lower_mark_eV": -8.8, "upper_mark_eV": -1.7}}, "states_at_the_fermi_level_per_eV_per_atom": 0.14, "mean_states_per_eV_per_atom_in_ranges_from_the_fermi_level": {"−1.5 to 0 eV": 0.41, "−0.3 to 0 eV": 0.16, "0 to 0.3 eV": 0.13, "0 to 1.5 eV": 0.29}, "shares_at_the_fermi_level_percent": {"Ir 5d": 60, "Al 3p": 20, "Zn 3d": 1, "the rest": 18}, "states_at_the_fermi_level_per_eV_per_atom_of_its_element": {"Ir 5d": 0.17, "Zn 3d": 0.014, "Al 3p": 0.075}}, "structure": {"cell": {"a": 2.989, "b": 4.239, "c": 8.468}, "sites": [["Ir", "1a", 0, 0, 0], ["Ir", "1c", 0, 0, 0.5], ["Ir", "2r", 0, 0.5, 0.2554], ["Zn", "1f", 0.5, 0.5, 0], ["Al", "1h", 0.5, 0.5, 0.5], ["Al", "2s", 0.5, 0, 0.2473]], "relaxed_in": "r²SCAN", "starting_structure": "a calculated one from the Alexandria database"}, "ground_state": {"method": "r²SCAN", "program": "our DFT code", "energy_above_hull_meV_per_atom": 7, "magnetic_order": "none"}, "notes_on_the_results": {"notes": ["Within 1.5 eV of the Fermi level the density of states, per eV and atom and averaged over about 0.1 eV, is highest (0.90) at the lower end of that range. Within 1.5 eV of the Fermi level it is lowest (0.10) at +0.50 eV.", "The remaining notes are on the crystal's structure and ground state.", "The crystal lies 7 meV per atom above another structure of this formula, one built by analogy with a form of Sc₄ZnAl₃, in space group R-3m."]}, "run_times": {"this_property": ["Our DFT code, r²SCAN single point with density of states (8 atoms, 540 k-points, 2,816-point k-mesh for the density of states): 22 s on 16 vCPUs (AMD EPYC)."]}}